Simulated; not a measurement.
{"formula": "Cs2CO3", "space_group": "P6_3/mmc", "property": "relaxed structure and formation energy", "method": {"name": "r²SCAN", "program": "dft", "known_error": "On oxides and halides in our tests, it missed measured formation enthalpies by 0.07 eV per atom and volumes by 1% on average. Its competing phases and elements may have used any of our builds. Put on one zero, their energies agreed within 0.13 meV per atom in nine of ten, but about one magnetic run in fifty ended in another state."}, "notes": ["A learned potential took the relaxation's first steps, and DFT finished it. No distortion of lower symmetry was looked for, except any that an order of spins or orbitals brings, so the crystal may be unstable against one.", "The hull is built from a list of measured and predicted phases of these elements, in the same method. Most of those were relaxed by a learned potential and then loosely by DFT, which in a few left the potential's cell as it was.", "A label such as Cs1 counts that element's sites, in the structure's order.", "The formation energy is relative to bcc Cs, graphite and O₂ molecules.", "The gap in r²SCAN is typically 20 to 30% too narrow, by our tests."], "caution": "Some of these results are doubtful; see the notes after them.", "values": {"formation_energy_eV_per_atom": -1.867, "energy_above_hull_meV_per_atom": 14, "cohesive_energy_eV_per_atom": 4.78, "band_gap_eV": 3.8, "gap_is_direct": true, "least_direct_gap_eV": 3.8, "density_g_per_cm3": 4.19, "volume_Å3_per_atom": 21.54, "magnetic_order": "none", "dimensions_of_bonding": 3, "is_polar": false, "nearest_neighbours_Å": {"C–O": 1.29, "Cs–O": 3.0}, "neighbours": {"Cs1": "6 O at 3.00 Å [CsO₆ octahedron, angles 85 to 95°]", "Cs2": "12 O (6 at 3.19 and 6 at 3.98 Å) and 5 C (3 at 3.64 and 2 at 3.76 Å)", "C": "3 O at 1.29 Å and 5 Cs (3 at 3.64 and 2 at 3.76 Å)", "O": "1 C at 1.29 Å and 6 Cs (2 at 3.00, 2 at 3.19 and 2 at 3.98 Å)"}, "shortest_distances_of_other_pairs_Å": {"Cs–Cs": 3.76}, "lowest_mixture_of_other_formulas": [{"formula": "Cs2C2O5", "space_group": "P2_1", "share_of_atoms": 0.75, "formation_energy_eV_per_atom": -1.755, "structure_is_from": "our own calculations"}, {"formula": "Cs2O", "space_group": "R-3m", "share_of_atoms": 0.25, "formation_energy_eV_per_atom": -1.115, "structure_is_from": "the Materials Project"}], "energy_above_that_mixture_meV_per_atom": -272}, "measured": ["Measured on Cs2CO3 (monoclinic, P21/c): density 4.24 g/cm³ (298 K).", "Measured on Cs2CO3 (P21/c): formation enthalpy -1.982 eV/atom (298 K).", "Measured on Cs2CO3 (P21/c): formation enthalpy -1139.7 kJ/mol (298 K).", "Measured on Cs2CO3 (P21/c): formation enthalpy -1136.4 kJ/mol (298 K).", "Measured on Cs2CO3 (P21/c): volume 21.21 Å³/atom (diffraction)."], "structure": {"cell": {"a": 6.298, "c": 7.525}, "sites": [["Cs", "2a", 0, 0, 0], ["Cs", "2c", "1/3", "2/3", 0.25], ["C", "2d", "1/3", "2/3", 0.75], ["O", "6h", 0.7852, 0.5704, 0.25]], "relaxed_in": "r²SCAN", "before_relaxation": {"source": "a calculated one from the Materials Cloud three-dimensional crystals database, as copied in the data set Massive Atomic Diversity", "space_group": "P6_3/mmc", "cell": {"a": 6.199, "c": 7.579}, "sites": [["Cs", "2a", 0, 0, 0], ["Cs", "2c", "1/3", "2/3", 0.25], ["C", "2d", "1/3", "2/3", 0.75], ["O", "6h", 0.7877, 0.5754, 0.25]]}}, "notes_on_the_results": {"notes": ["In a separate calculation of its elastic constants at 0 K, a strain lowered the structure's energy, so it came out mechanically unstable. These values are for it undistorted.", "The crystal lies 14 meV per atom above another structure of this formula, one from the Materials Project in space group P2_1/c. That structure has a formation energy of −1.882 eV per atom and 21.2 Å³ per atom, and is listed with 24 atoms in its primitive cell. On its own mesh of k-points, that structure's gap is 4.0 eV in r²SCAN. The Materials Project or the COD lists a sample in that space group.", "No moments survive from a start with parallel spins.", "The band gap is direct, at Γ."]}, "run_times": {"relaxation_and_ground_state": ["r²SCAN single point, 2 runs (12 atoms): 7 s (180 k-points) and 8 s (48 k-points, spin-polarised) on 4 vCPUs (AMD EPYC).", "r²SCAN relaxation (12 atoms, 48 k-points, 6 steps): 9 s on 4 vCPUs (AMD EPYC).", "r²SCAN single point with band energies, 2 runs (12 atoms, 48 k-points): 6 s (bands at 3 k-points) and 12 s (bands at 52 k-points) on 4 vCPUs (AMD EPYC).", "Together these used 2.8 vCPU-minutes."]}}